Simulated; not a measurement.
{"formula": "YNiIr2B2", "space_group": "Cmmm", "property": "orbital make-up of the electronic states", "method": {"name": "r²SCAN, with Löwdin's projections of the states", "program": "our DFT code", "known_error": "In our tests on 61 crystals, our DFT code and VASP agreed within 0.05 eV on a centre and 1 point on a share nine times in ten, but another choice of orbitals often changes a share by 10 to 60% of itself, and typically moves a centre by 0.1 eV, or by 0.3 for an early metal's d and 0.7 for a metal's p."}, "notes": ["Our DFT code projects the states on free atoms' orbitals, made orthogonal by Löwdin's method, and our own script averages over energy, so counts and shares are approximate.", "A shell's centre is the mean energy of the middle 80% of its filled states, over all its element's atoms, and its marks are the means around their 10% and 90% points. Its count includes its share of the bonds, so a formally empty shell has one too.", "Energies are from the Fermi level, and states are counted down to −12 eV, or −17 for Y 4d and B 2p. A shell may have gaps between its marks, so its centre is a mean and needn't be a level. Weight in a distant band can pull a mark far out, and the centre too.", "Densities of states are of both spins, and are converged to about 5%, except beside narrow peaks and in dips. Those at the Fermi level are averaged over about 0.1 eV, so beside a steep edge they take in its tail.", "The rest of the states lies in shells that aren't named, such as most elements' outer s, or in no orbital, as between the atoms. Most metals' empty p shells aren't projected on, so their neighbours' counts and shares take in part of that weight.", "The d shell of Y is wide enough to take in part of the neighbours' states, so its weight in the filled states and at the Fermi level can be too high.", "These states are calculated without spin–orbit coupling, which would split Ir 5d."], "values": {"filled_shells": {"Y 4d": {"electrons_per_atom": 2.1, "centre_eV": -3.52, "lower_mark_eV": -7.9, "upper_mark_eV": -0.8}, "Ni 3d": {"electrons_per_atom": 8.7, "centre_eV": -2.77, "lower_mark_eV": -5.0, "upper_mark_eV": -1.5}, "Ir 5d": {"electrons_per_atom": 7.9, "centre_eV": -3.87, "lower_mark_eV": -6.9, "upper_mark_eV": -1.4}, "B 2p": {"electrons_per_atom": 2.6, "centre_eV": -4.8, "lower_mark_eV": -7.6, "upper_mark_eV": -1.4}}, "states_at_the_fermi_level_per_eV_per_atom": 0.3, "mean_states_per_eV_per_atom_in_ranges_from_the_fermi_level": {"−1.5 to 0 eV": 0.4, "−0.3 to 0 eV": 0.29, "0 to 0.3 eV": 0.32, "0 to 1.5 eV": 0.43}, "shares_at_the_fermi_level_percent": {"Ir 5d": 44, "B 2p": 17, "Y 4d": 12, "Ni 3d": 12, "the rest": 14}, "states_at_the_fermi_level_per_eV_per_atom_of_its_element": {"Y 4d": 0.22, "Ni 3d": 0.22, "Ir 5d": 0.39, "B 2p": 0.15}}, "structure": {"cell": {"a": 5.409, "b": 8.78, "c": 3.177}, "sites": [["Y", "2a", 0, 0, 0], ["Ni", "2c", 0.5, 0, 0.5], ["Ir", "4f", 0.25, 0.25, 0.5], ["B", "4i", 0, 0.3417, 0]], "relaxed_in": "r²SCAN", "starting_structure": "a calculated one, made by putting other elements into a structure from the Materials Project or the Crystallography Open Database and relaxing it with the learned potential PET-OMat"}, "ground_state": {"method": "r²SCAN", "program": "our DFT code", "energy_above_hull_meV_per_atom": 27, "magnetic_order": "none"}, "notes_on_the_results": {"notes": ["Within 1.5 eV of the Fermi level the density of states, per eV and atom and averaged over about 0.1 eV, is highest (0.73) at the lower end of that range. Within 1.5 eV of the Fermi level it is lowest (0.26) at −0.45 eV."]}, "run_times": {"this_property": ["Our DFT code, r²SCAN single point with density of states (6 atoms, 704 k-points, 4,116-point k-mesh for the density of states): 16 s on 16 vCPUs (AMD EPYC)."]}}